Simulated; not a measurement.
{"formula": "Ga2Te3", "space_group": "Cc", "property": "core-level shift in X-ray photoemission", "of": {"line": "Te 3d", "reference": "NiTe₂, in space group 164"}, "method": {"name": "r²SCAN without spin–orbit coupling, with a core electron taken out of one atom in a supercell of 50 atoms, and the valence electrons relaxed (ΔSCF). Our own script subtracts the reference crystal's result", "program": "VASP 6.6.1, with our DFT code and pydefect 0.10.1 for a charged supercell's images", "known_error": "In our tests on 31 lines of mostly covalent crystals with a gap and no oxygen or halogen, it missed the measured shifts by 0.3 eV on average, usually too high, and by about 0.9 in diamond, AlN and ZnS, while in ionic oxides most shifts were about 1 eV too high."}, "notes": ["The hole leaves the supercell charged. The screening part includes a correction of +0.18 eV for its periodic images, with the electrons' permittivity of 9.6 to 10.5 that our DFT code gives in r²SCAN.", "Counted from the valence band's top, as the known error's measurements of such crystals are too, a shift tells as much of that top as of the atom's charge. Counted from the Fermi level, as most spectra are, the line would lie higher by up to that top's real distance from the conduction band. The top is r²SCAN's, whose error differs between kinds of state, so a small shift between two crystals with unlike tops may be the functional's.", "If the valence band's top is mainly of the p states of Te, spin–orbit coupling would raise it, and the shift with it, by tenths of an eV.", "The sites of Te are numbered as the structure lists them, and a value without a site is the mean over its atoms.", "A positive shift is a higher binding energy than the reference's. The initial-state part is from the level's depth in the ground state, and the screening part is positive where the hole is screened less well than in the reference. Satellites, vibrations and surfaces are left out.", "The level's depth is from the crystal's own cell, and the screening part from two runs of the supercell with the same settings, with the hole and without. There the hole's atom is a species of its own, and the others may have softer PAW files.", "The reference was calculated at its measured structure.", "The remaining notes are on the crystal's structure and ground state.", "Without spin–orbit coupling, a narrow gap in r²SCAN+rVV10 of a compound of Sb, Te, Hg or Tl can be too wide as well as too narrow.", "With spin–orbit coupling a gap in r²SCAN+rVV10 is usually too narrow, so it needn't be nearer the real one than the gap without."], "structure": {"cell": {"a": 7.231, "b": 12.634, "c": 7.21, "beta": 108.83}, "sites": [["Ga", "4a", 0, 0.0866, 0], ["Ga", "4a", 0.0283, 0.2497, 0.5032], ["Te", "4a", 0.1275, 0.4176, 0.3581], ["Te", "4a", 0.1384, 0.2637, 0.8915], ["Te", "4a", 0.1697, 0.0772, 0.3873]], "relaxed_in": "r²SCAN+rVV10", "starting_structure": "a calculated one from the Materials Project"}, "values": {"binding_energy_from_the_valence_band_top_eV": 572.68, "binding_energy_shift_eV": 0.06, "initial_state_part_eV": -0.77, "screening_part_eV": 0.83, "binding_energy_from_the_valence_band_top_by_site_eV": {"Te1": 572.24, "Te2": 572.88, "Te3": 572.9}, "binding_energy_shift_by_site_eV": {"Te1": -0.38, "Te2": 0.26, "Te3": 0.28}, "initial_state_part_by_site_eV": {"Te1": -1.24, "Te2": -0.54, "Te3": -0.53}, "screening_part_by_site_eV": {"Te1": 0.86, "Te2": 0.81, "Te3": 0.81}, "counted_from": "the valence band's top", "reference_counted_from": "the Fermi level"}, "ground_state": {"method": "r²SCAN+rVV10", "program": "our DFT code", "energy_above_hull_meV_per_atom": 0, "magnetic_order": "none"}, "run_times": {"this_property": ["Our DFT code, r²SCAN DFPT permittivity and Born charges with their ground state (10 atoms, 5×5×5 k-mesh, 8×8×8 k-mesh for the density and further k-points of its own for the field's response): 3.1 min on 16 vCPUs (AMD EPYC).", "pydefect, image-charge correction: 2 s on 4 vCPUs (AMD EPYC).", "Its runs, timed or not, include those on its reference."]}}